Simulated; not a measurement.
{"formula": "V2Pd8Sn", "space_group": "C2/m", "property": "magnetic ground state among collinear orders", "method": {"name": "r²SCAN", "program": "dft", "known_error": "On metals of V to Ni other than oxides and halides in our tests, it told rightly whether a magnet has a net moment or is an antiferromagnet in 82 of 96, made strong magnets' net moments 14% too large on average, and gave moments to 13 of 22 that have no magnetic order. Its competing phases and elements may have used any of our builds. Put on one zero, their energies agreed within 0.13 meV per atom in nine of ten, but about one magnetic run in fifty ended in another state."}, "notes": ["The moments are spins alone, and a site's is that within a sphere whose radius is about 0.4 of its atom's shortest bond.", "A label such as Pd4 counts that element's sites, in the structure's order.", "The values with spin–orbit coupling rest on a further run, with no atom moved and the spins started along c. All the others leave it out.", "Plain r²SCAN's moments in the antiferromagnetic metals that we tested were about right where the measured ones are large, but 1 to 2 μB too high where those are about 2 μB or less. Plain r²SCAN also gives moments, small or large, to many metals that have no magnetic order."], "caution": "Some of these results are doubtful; see the notes after them.", "values": {"magnetic_order": "antiferromagnetic", "kind_of_order_is_decided_in_this_method": true, "net_moment_μB_per_formula_unit": 0.0, "site_moments_μB": {"V": [1.75, -1.75], "Pd4": [0.03, -0.03]}, "with_spin_orbit": {"sizes_of_spin_moments_μB": {"V": 1.75}}, "without_it_on_the_same_k_points": {"sizes_of_spin_moments_μB": {"V": 1.75}}, "list_of_orders": [{"order": "the ground state's order (spins opposed in half of the V–V pairs at 2.89 Å, half at 4.70 Å, all at 6.11 Å and all at 6.18 Å)", "energy_meV_per_magnetic_atom": -17.4}, {"order": "spins opposed in half of the V–V pairs at 2.89 Å, half at 4.70 Å, none at 6.11 Å and all at 6.18 Å", "energy_meV_per_magnetic_atom": -12.5}, {"order": "spins opposed in none of the V–V pairs at 2.89 Å, none at 4.70 Å, all at 6.11 Å and none at 6.18 Å", "energy_meV_per_magnetic_atom": -11.8}, {"order": "spins opposed in half of the V–V pairs at 2.89 Å, half at 4.70 Å, all at 6.11 Å and none at 6.18 Å", "energy_meV_per_magnetic_atom": -10.4}, {"order": "parallel spins", "energy_meV_per_magnetic_atom": 0}, {"order": "spins opposed in all of the V–V pairs at 2.89 Å, all at 4.70 Å, all at 6.11 Å and none at 6.18 Å", "energy_meV_per_magnetic_atom": 7.7}]}, "structure": {"cell": {"a": 14.097, "b": 3.968, "c": 6.161, "beta": 104.42}, "sites": [["V", "4i", 0.2751, 0, 0.3551], ["Pd", "4i", 0.0979, 0, 0.4632], ["Pd", "4i", 0.182, 0, 0.9176], ["Pd", "4i", 0.3525, 0, 0.7948], ["Pd", "4i", 0.4541, 0, 0.2696], ["Sn", "2a", 0, 0, 0]], "relaxed_in": "r²SCAN", "starting_structure": "a calculated one from the Alexandria database"}, "ground_state": {"method": "r²SCAN", "program": "dft", "energy_above_hull_meV_per_atom": 41}, "notes_on_the_results": {"notes": ["By their coarse meshes of k-points, the list's energies can be several meV off.", "Spins are opposed in half of the V–V pairs at 2.87 Å and in all at 3.97 Å.", "This is the lowest state found from 13 collinear starts. The list's distances and energies, per V, are from rougher runs with fewer k-points, on the structure relaxed from parallel spins. With the two compared states relaxed and with the full k-points, this state lies 16.3 meV per V below parallel spins. The list leaves out further states, from −9.9 up.", "By our own fit to the orders' energies, the couplings compete. So a non-collinear order, which this search leaves out, may be lower."]}}